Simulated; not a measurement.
{"material": "amorphous Ge₂₉As₁₆S₅₅", "family": "infrared chalcogenide glasses", "design": {"base": "S", "second": "Ge", "second_percent": 29, "third": "As", "third_percent": 16, "fourth": null, "fourth_percent": 0}, "nominal_atomic_percent": {"As": 16.0, "Ge": 29.0, "S": 55.0}, "method": "A learned potential (a NEP) cooled 6 melts of about 100 atoms (starting temperature 1200 K) at 0.7 K/ps, under 0.3 GPa, and another, PET-MAD, annealed them. r²SCAN+rVV10 then relaxed each glass's atoms and volume at 0 K. The melts were cooled under a load, which was chosen to bring six trial glasses near their measured densities. So fast a quench leaves more disorder than a real glass has, and the composition may really crystallise or unmix. VASP then calculated the cells in r²SCAN+rVV10 at one k-point, without spin. A cell counts as relaxed if no force is over 0.15 eV/Å. A learned potential proposes how the ions follow a strain or a field, and directions in which it slides are pinned. That can leave one cell's modulus a fifth too high. The moduli are Voigt's averages, an upper bound. Neighbours are counted within 0.4 Å of the sum of their covalent radii but not across four-membered rings, and their means are over the atoms. The mean bond length averages each kind of bond's median. The formation energy is from the elements' crystals and molecules, whose runs had their own cutoff and k-meshes, with no correction. The electrons' responses are plain r²SCAN's. The spectrum is of independent electrons on a finer mesh, with the empty bands raised by HSE06's shift. Tauc's line is fitted where α is 100,000 to 400,000 per cm. The index is at 1550 nm, from that spectrum alone. The index leaves out the defects' absorption, below the Tauc gap or under 0.25 eV in r²SCAN. A nearly gapless cell's index can be a fifth from the others'.", "check_against_measurements": {"summary": "Against measurements on chalcogenide films and glasses, this method's mean error, and its root-mean-square error in a change, were: density 3% low and 4% (32 cases, and 1 with no value); Young's modulus 14% low and 20% (32 cases); index 7% high and 11% (18 cases); dielectric constant κ 4% high and 24% (8 cases, and 2 with no value); Tauc gap 22% low and 29% (27 cases). Over amorphous materials of all sorts, they were 1% high and 2% for 50 bond lengths, and 1% high and 13% for 53 coordination numbers. Between like materials the Tauc gap did no better than predicting no change. There were too few cases to judge dielectric constant κ. No formation energy or thermal conductivity was compared.", "properties": {"density": {"bar": "met", "least_change_taken_as_resolved": "10%"}, "Young's modulus": {"bar": "missed, with an error in a change of 20%, against a bar of 13% and 44% for predicting no change", "least_change_taken_as_resolved": "22%"}, "refractive index": {"bar": "missed, with an error in a change of 11%, against a bar of 3.5% and 22% for predicting no change", "least_change_taken_as_resolved": "13%"}, "mean bond length": {"bar": "missed, with an error in a change of 2.7% among films, against a bar of 2% and 22% for predicting no change", "least_change_taken_as_resolved": "4%"}, "mean coordination number": {"bar": "missed, with an error in a change of 13% (15% among films), against a bar of 10% and 69% for predicting no change", "least_change_taken_as_resolved": "17%"}}, "failed": {"Tauc gap, between like materials": "an error in a change of 29%, against a bar of 9% and 24% for predicting no change"}}, "remarks": ["Tauc's line is fitted to the cells' mean r²SCAN spectrum of independent electrons, raised by that much, where α is 100,000 to 400,000 cm⁻¹."], "density_g_per_cm3": {"mean": 3.219, "standard_error": 0.022, "cells": 6}, "youngs_modulus_gpa": {"mean": 22.554, "standard_error": 1.16, "cells": 6}, "refractive_index": {"mean": 2.471, "standard_error": 0.025, "cells": 4}, "static_dielectric_constant": {"mean": 9.073, "standard_error": 0.386, "cells": 2}, "tauc_gap_ev": {"mean": 1.838, "standard_error": 0.047, "cells": 4}, "mean_coordination": {"mean": 2.7, "standard_error": 0.007, "cells": 6}, "mean_bond_length_angstrom": {"mean": 2.291, "standard_error": 0.001, "cells": 6}, "formation_energy_ev_per_atom": {"mean": -0.188, "standard_error": 0.005, "cells": 6}, "reuss_lower_bound_on_youngs_modulus_gpa": 20.439, "neighbours": {"As": {"As": {"number": 1.167, "median_distance_angstrom": 2.503}, "Ge": {"number": 0.625, "median_distance_angstrom": 2.492}, "S": {"number": 1.156, "median_distance_angstrom": 2.279}}, "Ge": {"As": {"number": 0.345, "median_distance_angstrom": 2.492}, "Ge": {"number": 0.184, "median_distance_angstrom": 2.514}, "S": {"number": 3.259, "median_distance_angstrom": 2.245}}, "S": {"As": {"number": 0.336, "median_distance_angstrom": 2.279}, "Ge": {"number": 1.718, "median_distance_angstrom": 2.245}}}, "spectrum": {"note": "Near and below the gap it includes the defect states that so fast a quench leaves.", "photon_energy_ev": [0.8, 1.3, 1.8, 2.3, 2.8, 3.3, 3.8, 4.3, 4.8], "epsilon_2": [0.118, 0.222, 0.921, 1.416, 2.106, 3.398, 4.702, 5.915, 6.755]}, "notes_on_the_results": {"remarks": ["Cell 2 gave no response to a field. Its gap in r²SCAN is under 0.25 eV, which is too narrow for a finite field.", "Cell 4 gave no response to a field. Its gap in r²SCAN is under 0.25 eV, which is too narrow for a finite field.", "HSE06's highest filled and lowest empty levels at Γ, which may be a defect's, lie 1.62, 0.18, 1.32, 0.04 eV apart in the cells. It puts the six levels on each side of the gap 0.49 eV further apart, on average, than r²SCAN does.", "The cells' own indices are 2.459, 2.526, 2.491, 2.407, and those cells' mean density is 3.208 g/cm³."]}, "run_times": ["melt and quench on a learned NEP in LAMMPS, and an anneal on PET-MAD-S 1.6, 6 runs (100 atoms): 772 to 1,557 s each on 4 vCPUs (AMD EPYC, Intel Xeon).", "r²SCAN+rVV10 relaxation in VASP, 6 runs (100 atoms): 372 to 7,553 s each on 16 vCPUs (AMD EPYC).", "r²SCAN response to a field in VASP, 2 runs (100 atoms): 2,012 to 3,920 s each on 16 vCPUs (AMD EPYC).", "r²SCAN+rVV10 force constants in VASP, 2 runs (100 atoms): 655 to 955 s each on 16 vCPUs (AMD EPYC).", "r²SCAN+rVV10 elastic constants in VASP, 6 runs (100 atoms): 788 to 4,052 s each on 16 vCPUs (AMD EPYC, Intel Xeon).", "HSE06 levels in VASP, 4 runs (100 atoms): 128 to 1,866 s each on 16 vCPUs (AMD EPYC).", "r²SCAN optical spectrum in VASP, 4 runs (100 atoms): 561 to 997 s each on 16 vCPUs (AMD EPYC).", "r²SCAN response to a field in VASP, with no result, 2 runs: 118 to 415 s each on 16 vCPUs (AMD EPYC)."]}